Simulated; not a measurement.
{"property": "adsorption energy", "adsorbate": "HfCp2Cl2", "adsorbate_name": "dichlorobis(cyclopentadienyl)hafnium", "adsorbate_formula": "C10H10Cl2Hf", "surface": "bare Cu(111)", "series": ["Adsorption of compounds of Hf on bare Cu(111), changing the ligands", "Adsorption of the compounds MCp2Cl2 on bare Cu(111), changing the central atom M", "Adsorption of HfCp2Cl2 on the close-packed faces of bare metals, changing the metal", "Adsorption of HfCp2Cl2 on the metals, nitrides and oxides that meet in selective deposition, changing the surface"], "definition": "The energy of the slab with one adsorbate, less those of the relaxed clean slab and the free adsorbate, so that a negative one means binding. It has no zero-point, thermal or spin–orbit term.", "method": "Plane-wave PAW DFT, with a dipole correction and Gaussian smearing of 0.2 eV, extrapolated to none. r²SCAN+rVV10 relaxed the slabs at a cutoff of 570 eV with a shifted 2×2 mesh, and their energies are single points with a shifted 4×4 mesh. rev-vdW-DF2 and vdW-DF2 each relaxed the lowest structure and its references again, with no search of its own (so a looser form may be lower in it) and with the slab scaled to its own lattice, at 510 eV (570 for vdW-DF2). The free adsorbate is in a box, at Γ with 0.01 eV of smearing, relaxed from a conformer that the learned potential OrbMol chose. The DFT code's cutoffs are the middle of a smooth edge, and its single points have its search for lower electronic states. The slab's runs have no spin.", "slab": "The slab was cut from the bulk crystal, with 4 atomic layers. The lowest 2 are held at the bulk's places. Its cell has 64 Cu, and one adsorbate on one side, which is 1.14 per nm².", "search": "The learned potential PET-MAD with D3 and another learned potential proposed poses from 240 starts and 48 further moves. DFT took a few steps in 14 trials, and went on to relax 5. The search was for the whole molecule, and didn't look for its reactions, whose products may lie much lower. A further search with PET-MAD, from 80 more starts, let the molecule's ligands slip on its metal, and DFT's trials include its best whole poses. Starts were put in contact, so a barrier may lie between the gas and a structure here.", "known_errors": "Against 16 measured energies of NH₃ and small organic molecules on Cu, Ag, Au and Pt, r²SCAN+rVV10 failed our check. It missed them by 0.22 eV on average (31% of their mean), always binding too strongly, and changes between like cases by 0.22 eV (42%). The other methods' errors in the energies were 11% in rev-vdW-DF2, 34% in vdW-DF2 and 55% in RPBE (4 cases). None of those adsorbates had Cl or Hf. Against the RPA on its own structures, on Cu, Ru, Mo and TiN, r²SCAN+rVV10 bound molecules more strongly by 0.42 eV on average (44%, in 38 cases), and atoms and radicals by 0.45 eV (12%, in 17). rev-vdW-DF2 did so by 21% and 13%. In 70 random cases, two searches that were at least as thorough as this one differed by over 0.05 eV in five (by up to 1.2 eV, or about 50%), and in a sixth only one of them found a minimum with the molecule whole. So a lower structure is missed in a few per cent or more. In 25 cases, 1.3 to 2 times the area moved the energy by 0.02 eV on average (1%), and 0.19 at most. On ten metallic faces two more held layers moved CO's and O's energies by 0.06 eV on average (2%), and by 0.13 at most.", "adsorption_energy_eV": {"r²SCAN+rVV10": -1.0, "rev-vdW-DF2": -0.77, "vdW-DF2": -0.64}, "agreement": "The 3 functionals agree on the sign. They span 0.36 eV, or 36% of r²SCAN+rVV10's value.", "log10_of_the_desorption_rate_per_s": {"about": "Only an estimate, which takes the binding energy for the barrier. Its prefactor of 1e16 per second is assumed, and could be off by two or three powers of ten. Each 0.1 eV of error in the energy is about another, and r²SCAN+rVV10 mostly binds too strongly, so the true rate is probably higher, and may lie outside the range. A reaction may come first.", "150 °C": {"r²SCAN+rVV10": 4, "range_over_the_functionals": [4, 8]}, "300 °C": {"r²SCAN+rVV10": 7, "range_over_the_functionals": [7, 10]}}, "in_r²SCAN+rVV10": {"geometry": {"about": "A bond here is a distance within 0.4 Å of the sum of two covalent radii, or 0.3 Å with H.", "binding": "1 of its Cl is bonded to 1 Cu of the surface.", "bonds_to_the_surface": {"adsorbate Cl (which had bonds to 1 Hf) to surface Cu": {"ang": [2.49], "bond_index_ICOBI": [0.11]}}, "height_of_its_lowest_Cl_over_the_outermost_Cu_ang": 2.55, "its_most_changed_bonds_free_and_adsorbed_ang": {"Hf–Cl": [[2.396, 2.466], [2.395, 2.395]], "Hf–C": [[2.506, 2.487], [2.525, 2.507], [2.492, 2.478], [2.522, 2.51]]}, "largest_move_in_the_slab_but_for_H_ang": {"Cu": 0.1}, "shortest_distance_to_its_periodic_images_ang": 4.78}, "parts_of_the_energy_eV": {"straining_the_slab": 0.04, "straining_the_adsorbate": 0.05, "between_its_periodic_images_without_the_slab": -0.08, "joining_the_two_in_those_shapes": -1.01}, "rVV10's_term_within_the_whole_eV": -0.66, "bader_charges_e": {"net_on_the_adsorbate's_atoms": -0.03, "at_its_closest_bonds_before_and_after": {"adsorbate Cl (which had bonds to 1 Hf)": [-0.67, -0.66], "surface Cu": [-0.03, 0.11]}}, "dipole_of_the_free_adsorbate_debye": 4.33, "work_function_clean_and_covered_eV": [4.93, 3.99], "d_band_centre_of_the_clean_site_from_the_fermi_level_eV": {"Cu": -2.6}, "other_relaxed_structures": [{"binding": "2 of its Cl are each bonded to 1 Cu of the surface.", "closest_bonds": ["adsorbate Cl (which had bonds to 1 Hf) to surface Cu, 2.54 Å", "adsorbate Cl (which had bonds to 1 Hf) to surface Cu, 2.57 Å"], "energy_from_the_same_zero_eV": -0.98}, {"binding": "2 of its Cl are each bonded to 2 Cu of the surface; its Hf is bonded to 2 Cu of the surface.", "closest_bonds": ["adsorbate Cl (which had bonds to 1 Hf) to surface Cu, 2.47 Å", "adsorbate Cl (which had bonds to 1 Hf) to surface Cu, 2.47 Å"], "energy_from_the_same_zero_eV": -0.92}, {"binding": "No atom of it is within bonding distance of the surface, and it has no ordinary hydrogen bond.", "energy_from_the_same_zero_eV": -0.84}], "structure": {"about": "In Å, from the slab's nearest atom, with z along the outward normal.", "cell_ang": [[10.07, 0.0, 0.0], [-5.035, 8.721, 0.0], [0.0, 0.0, 27.0]], "adsorbate": ["Hf -0.04 2.01 4.44", "C 1.59 0.33 5.22", "C 0.34 -0.14 5.68", "C -0.45 -0.46 4.55", "C 0.34 -0.23 3.39", "C 1.59 0.27 3.80", "H 2.41 0.64 5.85", "H 0.01 -0.19 6.70", "H -1.47 -0.80 4.55", "H 0.02 -0.39 2.37", "H 2.41 0.54 3.14", "C 1.07 3.90 5.62", "C 2.05 3.32 4.77", "C 1.63 3.53 3.43", "C 0.43 4.28 3.46", "C 0.08 4.49 4.80", "H 1.08 3.88 6.70", "H 2.95 2.82 5.07", "H 2.16 3.21 2.54", "H -0.14 4.60 2.59", "H -0.82 4.98 5.15", "Cl -1.67 2.09 2.59", "Cl -1.68 2.22 6.18"], "nearest_atoms_of_the_slab": ["Cu 0.00 0.00 0.00", "Cu -1.27 2.19 0.14", "Cu -0.01 4.39 0.01", "Cu 2.51 4.37 0.02", "Cu 1.26 2.19 0.02", "Cu 3.76 2.19 0.03", "Cu 2.51 0.01 0.03", "Cu 1.24 -2.17 0.03", "Cu -1.27 -2.17 0.03", "Cu -3.82 2.19 0.02", "Cu -1.28 6.56 0.04", "Cu -2.54 0.00 0.02", "Cu 1.24 6.55 0.04", "Cu -2.54 4.39 0.03"]}}, "as_the_other_functionals_relaxed_it": {"rev-vdW-DF2": {"lattice_longer_by_percent": 1.3, "bond_from_its_Cl_to_Cu_ang": 2.56}, "vdW-DF2": {"lattice_longer_by_percent": 5.4, "binding": "Its Cl is near enough to the surface's Cu for a long or partial bond.", "distance_from_its_Cl_to_Cu_ang": 3.04}}, "orbital_levels_from_the_vacuum_eV": {"about": "An empty level within 1.2 eV of the vacuum is left out.", "r²SCAN+rVV10": {"free_adsorbate": {"highest_filled": -6.08, "lowest_empty": -2.2}}}, "runs_below": "They are those on the slab with its adsorbate, and any that ran out of memory. The references' had like inputs, and are left out with their warnings. The first steps were stopped after six on purpose, which the DFT code can call a failure.", "run_times": ["relaxations with a learned potential, and not DFT (87 atoms): 27 s on one shared H100.", "search for poses with the learned potential PET-MAD-S 1.6.0 and D3, 2 runs (87 atoms): 1,155 to 1,524 s each on 16 vCPUs (AMD EPYC).", "r²SCAN+rVV10 first steps from several poses in the DFT code, 4 runs (87 atoms): 472 to 1,204 s each on 8 vCPUs (AMD EPYC, Intel Xeon).", "r²SCAN+rVV10 relaxation, 5 runs (87 atoms): 171 to 878 s each on 8 vCPUs (AMD EPYC, Intel Xeon).", "r²SCAN+rVV10 single point, 5 runs (87 atoms): 224 to 719 s each on 16 vCPUs (AMD EPYC).", "rev-vdW-DF2 relaxation (87 atoms): 340 s on 8 vCPUs (AMD EPYC).", "rev-vdW-DF2 single point (87 atoms): 104 s on 16 vCPUs (AMD EPYC).", "vdW-DF2 relaxation (87 atoms): 464 s on 8 vCPUs (AMD EPYC).", "vdW-DF2 single point (87 atoms): 113 s on 16 vCPUs (AMD EPYC)."]}